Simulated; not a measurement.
{"formula": "Cr5Al2C3", "space_group": "R-3m", "property": "surface energy and work function", "of": {"face": "(0 0 0 1)", "terminations": ["Cr, with C at 1.10 Å and Cr at 2.35 Å beneath it as cut", "Al, with Cr at 2.09 Å and C at 3.18 Å beneath it as cut"]}, "method": {"name": "r²SCAN on a slab", "program": "dft", "known_error": "In our r²SCAN tests on four faces of Fe and Ni, work functions were 0.25 to 1.0 eV too low, and Fe's mean surface energy matched measurement; other magnets' are untested."}, "notes": ["The slab was started in the crystal's magnetic order, and no other was tried at the face.", "The surface stress is rough: in our test on one face of a metal, it went from 0.8 to 1.9 N/m with the mesh and the thickness.", "The moments are sizes, for each element's outermost atoms, however deep those lie. Each is within a sphere whose radius is about 0.4 of its atom's shortest bond, so a change in that bond at the face changes the value by that alone.", "The cut breaks 42.4 Cr–Al (2.67 to 2.71 Å) bonds per nm², for the two new faces together.", "The slab's two sides differ, so its energy and stress are their means, and any pair of numbers is in the order of the terminations.", "The slab is bare and stoichiometric. A learned potential (PET-OMat) chose its cut and starting positions, from which r²SCAN relaxed it, with its middle held. A reconstruction may have been missed, and no other thickness was tried.", "The remaining notes are on the crystal's structure and ground state.", "r²SCAN puts the magnetic metals Cr, Fe and Co too low in energy beside many of their compounds, so one that has been made can seem unstable, most of all where that element is among its competing phases.", "r²SCAN can give a metal moments that are too large, or that the real one lacks, and can choose the wrong order."], "caution": "The crystal's structure or ground state is in some doubt; see the notes after the results.", "values": {"mean_surface_energy_J_per_m2": 2.26, "work_function_eV": [4.91, 4.33], "mean_tensile_surface_stress_averaged_over_directions_N_per_m": -0.5, "outer_atoms_move_out_from_slab_middle_A": [{"Cr": -0.08}, {"Al": 0.03}], "moment_within_spheres_of_topmost_atoms_μB": [{"Cr": 1.98}, {"Cr": 1.32}], "their_moment_within_spheres_in_the_crystal_μB": [{"Cr": 1.64}, {"Cr": 1.29}]}, "structure": {"cell": {"a": 2.858, "c": 45.959}, "sites": [["Cr", "3a", 0, 0, 0], ["Cr", "6c", 0, 0, 0.1904], ["Cr", "6c", 0, 0, 0.2822], ["Al", "6c", 0, 0, 0.0974], ["C", "3b", 0, 0, 0.5], ["C", "6c", 0, 0, 0.3604]], "relaxed_in": "r²SCAN", "starting_structure": "a calculated one, made by putting other elements into a structure from the Materials Project or the Crystallography Open Database and relaxing it with the learned potential PET-OMat", "slab": {"atoms": 20, "thickness_A": 15.3, "surface_cell": {"a": 2.86, "b": 4.94, "gamma": 90.0}}}, "ground_state": {"method": "r²SCAN", "program": "dft", "energy_above_hull_meV_per_atom": 18, "magnetic_order": "antiferromagnetic"}, "notes_on_the_results": {"notes": ["The remaining notes are on the crystal's structure and ground state.", "In its magnetic order, a distortion strains the crystal by up to 0.3% and shifts atoms by up to 0.09 Å, which is averaged out in the structure that is given."]}, "run_times": {"this_property": ["The learned potential PET-OMat, first guess at the structure, which DFT may not use (20 atoms): 9 s on 4 vCPUs (AMD EPYC).", "The learned potential PET-OMat, screening and relaxations of candidate slabs, 5 runs: from 8 s (at most 96 atoms) to 1.9 min (at most 159 atoms, 4 faces) on 16 vCPUs (AMD EPYC), summing to 5.6 min.", "r²SCAN relaxation in a fixed cell, 3 runs (spin-polarised, cell with vacuum): from 66 s (20 atoms, 104 k-points, 6 steps) to 24 min (100 atoms, 21 k-points, 11 steps) on 16 vCPUs (Intel Xeon), summing to 39 min.", "r²SCAN single point, 6 runs (spin-polarised): from 49 s (20 atoms, 209 k-points, cell with vacuum) to 19 min (100 atoms, 40 k-points, cell with vacuum) on 16 vCPUs (Intel Xeon), summing to 28 min.", "Together these used 19 vCPU-hours.", "These runs were for 3 cuts of its faces together."]}}